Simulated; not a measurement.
{"formula": "La6FeAl2", "space_group": "P-62m", "property": "relaxed structure and formation energy", "method": {"name": "r²SCAN", "program": "dft", "known_error": "On magnetic metals in our tests, it missed measured formation enthalpies by 0.08 eV per atom and volumes by 2% on average. Its competing phases and elements may have used any of our builds. Put on one zero, their energies agreed within 0.13 meV per atom in nine of ten, but about one magnetic run in fifty ended in another state."}, "notes": ["A learned potential took the relaxation's first steps, and DFT finished it. No distortion of lower symmetry was looked for, except any that an order of spins or orbitals brings, so the crystal may be unstable against one.", "The hull is built from a list of measured and predicted phases of these elements, in the same method. Most of those were relaxed by a learned potential and then loosely by DFT, which in a few left the potential's cell as it was.", "In our tests the cohesive energies of 22 transition metals missed by 0.4 eV per atom on average, and a compound carries its elements' errors in proportion.", "The states at the Fermi level are averaged over about 0.1 eV.", "A label such as La1 counts that element's sites, in the structure's order.", "The formation energy is relative to double hcp La, ferromagnetic bcc Fe and fcc Al.", "Our list of phases has no other structure of this formula, so none was compared.", "r²SCAN puts the magnetic metals Cr, Fe and Co too low in energy beside many of their compounds, so one that has been made can seem unstable, most of all where that element is among its competing phases. In our tests, the formation energies of CoSb, Co₂P, Zr₂Co, HfCo₂, FeGe, FeSi and Cr₃Si lay about 0.1 to 0.2 eV per atom above measured ones, but those of Pt's alloys with Cr or Fe (CrPt₃, FePt, FePt₃ and Fe₃Pt) lay about as far below.", "r²SCAN can give a metal moments that are too large, or that the real one lacks, and can choose the wrong order."], "caution": "Some of these results are doubtful; see the notes after them.", "structure": {"cell": {"a": 8.27, "c": 4.639}, "sites": [["La", "3f", 0.419, 0, 0], ["La", "3g", 0.7674, 0, 0.5], ["Fe", "1a", 0, 0, 0], ["Al", "2d", "1/3", "2/3", 0.5]], "relaxed_in": "r²SCAN", "before_relaxation": {"source": "a calculated one from the Alexandria database", "space_group": "P-62m", "cell": {"a": 8.804, "c": 3.894}, "sites": [["La", "3f", 0.4049, 0, 0], ["La", "3g", 0.7683, 0, 0.5], ["Fe", "1a", 0, 0, 0], ["Al", "2d", "1/3", "2/3", 0.5]]}}, "values": {"formation_energy_eV_per_atom": -0.136, "energy_above_hull_meV_per_atom": 94, "cohesive_energy_eV_per_atom": 4.07, "band_gap_eV": 0.0, "states_at_fermi_level_per_eV_per_atom": 0.67, "unenhanced_sommerfeld_coefficient_mJ_per_K2_per_mol_of_atoms": 1.57, "density_g_per_cm3": 5.7, "volume_Å3_per_atom": 30.53, "magnetic_order": "antiferromagnetic", "kind_of_order_is_decided_in_this_method": true, "net_moment_μB_per_formula_unit": 0.0, "dimensions_of_bonding": 3, "is_polar": false, "nearest_neighbours_Å": {"La–Fe": 3.01, "La–Al": 3.25}, "neighbours": {"La1": "4 Al at 3.40 Å, 1 Fe at 3.47 Å and 6 La (2 at 3.70 and 4 at 3.80 Å)", "La2": "2 Fe at 3.01 Å, 2 Al at 3.25 Å and 8 La (2 at 3.33, 2 at 3.70 and 4 at 3.80 Å)", "Fe": "9 La (6 at 3.01 and 3 at 3.47 Å)", "Al": "9 La (3 at 3.25 and 6 at 3.40 Å) [tricapped trigonal prism]"}, "lowest_mixture_of_other_formulas": [{"formula": "La3Al", "space_group": "P6_3/mmc", "share_of_atoms": 0.889, "formation_energy_eV_per_atom": -0.259, "structure_is_from": "the Materials Project"}, {"formula": "Fe", "share_of_atoms": 0.111}], "energy_above_that_mixture_meV_per_atom": 94}, "notes_on_the_results": {"notes": ["The crystal's relaxation moved far from the starting structure.", "In its magnetic order, a distortion shifts atoms by up to 0.03 Å, which is averaged out in the structure that is given."]}, "run_times": {"relaxation_and_ground_state": ["The learned potential PET-OMat, first guess at the structure, which DFT may not use (9 atoms): 8 s on 4 vCPUs (AMD EPYC).", "r²SCAN single point, 9 runs (9 atoms): from 15 s (225 k-points, light settings) to 77 s (396 k-points, spin-polarised) on 4 vCPUs, summing to 6.5 min.", "r²SCAN single point, 8 runs (18 atoms, spin-polarised): from 16 s (5×5×5 k-mesh, light settings) to 51 s (180 k-points, light settings) on 16 vCPUs (AMD EPYC), summing to 4.3 min.", "r²SCAN relaxation, 3 runs (spin-polarised): from 18 s (9 atoms, 200 k-points, 2 steps) to 65 s (9 atoms, 250 k-points, 10 steps) on 16 vCPUs (AMD EPYC), summing to 2.1 min.", "r²SCAN single point with band energies (18 atoms, 180 k-points, bands at 72 k-points, spin-polarised): 2.0 min on 16 vCPUs (AMD EPYC).", "Together these used 2.7 vCPU-hours."]}}